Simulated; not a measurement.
{"formula": "MgAl2S4", "space_group": "Pnma", "property": "band gap under pressure", "method": {"name": "r²SCAN, from cells of slightly less and more volume with the shape and atoms relaxed, at 0 K", "program": "our DFT code", "known_error": "In our tests of r²SCAN on nine mostly stiff crystals without moments, the gap's dE/d ln V was on average 1.0 eV from the measured one and its dE/dP 7 meV per GPa, though a soft crystal's error per GPa can be many times that."}, "notes": ["The remaining notes are on the crystal's structure and ground state.", "The gap in r²SCAN is typically 20 to 30% too narrow, by our tests."], "caution": "The crystal's structure or ground state is in some doubt; see the notes after the results.", "structure": {"cell": {"a": 12.549, "b": 7.234, "c": 5.925}, "sites": [["Mg", "4c", 0.2347, 0.25, 0.4979], ["Al", "4a", 0, 0, 0], ["Al", "4c", 0.4149, 0.25, 0.91], ["S", "4c", 0.0739, 0.25, 0.7711], ["S", "4c", 0.4158, 0.25, 0.2868], ["S", "8d", 0.158, 0.5048, 0.2396]], "relaxed_in": "r²SCAN", "starting_structure": "a measured one from the Crystallography Open Database"}, "values": {"gap_slope_with_pressure_meV_per_GPa": -15.6, "gap_slope_with_log_volume_eV": 1.1, "least_direct_gap_slope_with_log_volume_eV": 1.05, "hydrostatic_bulk_modulus_GPa": 70.4}, "ground_state": {"method": "r²SCAN", "program": "our DFT code", "energy_above_hull_meV_per_atom": 0, "band_gap_eV": 3.53, "magnetic_order": "none"}, "notes_on_the_results": {"notes": ["With 2% less and more volume (steps of 0.02 in ln V), and the shape and atoms relaxed, the pressure changes by +1.47 and −1.35 GPa, which is a bulk modulus of 70.4 GPa. Each 1% of volume changes a by 0.42%, b by 0.35% and c by 0.23%.", "The r²SCAN gap changes by −23 meV when squeezed and by +21 meV when stretched, so dE/d ln V is 1.10 eV and dE/dP is −15.6 meV per GPa.", "The least direct gap changes by −22 meV when squeezed and by +20 meV when stretched, so its dE/d ln V is 1.05 eV and its dE/dP is −14.9 meV per GPa.", "The remaining notes are on the crystal's structure and ground state.", "Only estimates put some other structures of this formula higher, so one may still be lower. They rest on stored DFT results in ABINIT's r²SCAN, shifted by a fit to the scale of our DFT code's r²SCAN. Only the shift depends on structures that a learned potential relaxed."]}, "run_times": {"this_property": ["Our DFT code, r²SCAN relaxation in a fixed cell, 6 runs (28 atoms, 105 k-points): from 15 s (2 steps) to 35 s (5 steps) on 16 vCPUs (AMD EPYC), summing to 2.5 min.", "Our DFT code, r²SCAN single point with band energies, 3 runs (28 atoms, 16 k-points): from 11 s (bands at 29 k-points) to 12 s (bands at 37 k-points) on 16 vCPUs (AMD EPYC), summing to 35 s.", "Together these used 49 vCPU-minutes."]}}